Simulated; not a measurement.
{"formula": "Y2Pt3Al5", "space_group": "Cmc2_1", "property": "electric field gradients and quadrupole couplings", "method": {"name": "r²SCAN", "program": "dft", "known_error": "These runs use's own PAW data, which differ from the ground state's."}, "notes": ["The gradients are for atoms at rest. Vzz is the tensor's principal value of largest size. A coupling is the size of eQVzz/h, for the isotope's tabulated quadrupole moment Q (Stone, IAEA, INDC(NDS)-0833, 2021). A site's number counts its element's sites in the structure's order.", "Spin–orbit coupling is left out, which can move the gradients at and beside Pt. In our tests it moved some heavy elements' by next to nothing, and Bi's in Bi₂Se₃ by over half."], "caution": "Some of these results are doubtful; see the notes after them.", "structure": {"cell": {"a": 4.294, "b": 25.004, "c": 6.72}, "sites": [["Y", "4a", 0, 0.0188, 0], ["Y", "4a", 0, 0.3253, 0.034], ["Pt", "4a", 0, 0.1078, 0.7434], ["Pt", "4a", 0, 0.2734, 0.5527], ["Pt", "4a", 0, 0.4492, 0.7828], ["Al", "4a", 0, 0.1009, 0.3558], ["Al", "4a", 0, 0.2065, 0.8486], ["Al", "4a", 0, 0.2121, 0.2498], ["Al", "4a", 0, 0.3739, 0.506], ["Al", "4a", 0, 0.4457, 0.1717]], "relaxed_in": "r²SCAN", "starting_structure": "a calculated one from the Alexandria database"}, "values": {"sites": {"Y1": {"Vzz_1e21_V_per_m2": -3.92, "asymmetry": 0.98}, "Y2": {"Vzz_1e21_V_per_m2": 6.36, "asymmetry": 0.34}, "Pt1": {"Vzz_1e21_V_per_m2": 25.4, "asymmetry": 0.1, "Vzz_axis": "at 87° to its shortest bond (to Al)"}, "Pt2": {"Vzz_1e21_V_per_m2": 8.03, "asymmetry": 0.48, "Vzz_axis": "at 69° to its shortest bond (to Al)"}, "Pt3": {"Vzz_1e21_V_per_m2": 21.1, "asymmetry": 0.03, "Vzz_axis": "towards a neighbouring Al"}, "Al1": {"Vzz_1e21_V_per_m2": 3.32, "asymmetry": 0.24, "isotope": "27Al", "quadrupole_coupling_size_MHz": 11.8, "highest_NQR_line_MHz": 3.49}, "Al2": {"Vzz_1e21_V_per_m2": -1.11, "asymmetry": 0.53, "isotope": "27Al", "quadrupole_coupling_size_MHz": 3.95, "highest_NQR_line_MHz": 1.13}, "Al3": {"Vzz_1e21_V_per_m2": 1.63, "asymmetry": 0.11, "isotope": "27Al", "quadrupole_coupling_size_MHz": 5.79, "highest_NQR_line_MHz": 1.73}, "Al4": {"Vzz_1e21_V_per_m2": -2.91, "asymmetry": 0.49, "isotope": "27Al", "quadrupole_coupling_size_MHz": 10.3, "highest_NQR_line_MHz": 2.96}, "Al5": {"Vzz_1e21_V_per_m2": 1.94, "asymmetry": 0.55, "isotope": "27Al", "quadrupole_coupling_size_MHz": 6.86, "highest_NQR_line_MHz": 1.95}}}, "ground_state": {"method": "r²SCAN", "program": "dft", "energy_above_hull_meV_per_atom": 30, "magnetic_order": "none"}, "notes_on_the_results": {"notes": ["At Pt2, a coarser mesh of k-points changes the gradient by 13%.", "By Löwdin's projections in the DFT code, Pt1's d orbitals hold 9.02 electrons, and dxy + dx²−y² − (dxz + dyz)/2 − dz² is −0.03, with z along the axis of Vzz; Pt2's d orbitals hold 9.02 electrons, and dxy + dx²−y² − (dxz + dyz)/2 − dz² is 0.00, with z along the axis of Vzz; Pt3's d orbitals hold 9.01 electrons, and dxy + dx²−y² − (dxz + dyz)/2 − dz² is −0.02, with z along the axis of Vzz. These counts move charge from anions to cations, so they compare only between sites with like neighbours, and to about 0.03 electron. A positive imbalance makes Vzz more positive, but uneven p orbitals, which aren't counted, often outweigh it.", "The gradient at Pt1, Pt2 and Pt3 is what is left of large parts that cancel.", "At Y1, Y2, Al1, Al2, Al3, Al4 and Al5, a coarser mesh of k-points may change the gradient by up to a quarter, or by 0.04 × 10²¹ V/m² where it is small.", "We haven't compared a gradient at Pt1, Pt2 and Pt3 with measurement, so the known error doesn't cover it.", "Where the asymmetry is near 1, Vzz's sign and axis say little."]}, "run_times": {"this_property": ["r²SCAN single point with electric field gradients (20 atoms, 560 k-points): 4.4 min on 4 vCPUs (Intel Xeon).", "r²SCAN single point with electric field gradients on a coarser k-mesh as a check (20 atoms, 336 k-points): 86 s on 4 vCPUs (Intel Xeon).", "r²SCAN single point (20 atoms, 336 k-points): 22 s on 16 vCPUs (AMD EPYC).", "Together these used 29 vCPU-minutes."]}}